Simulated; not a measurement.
{"formula": "YCu4In", "space_group": "F-43m", "property": "plasma frequency and Fermi velocity", "method": {"name": "r²SCAN", "program": "The DFT code and BoltzTraP2 26.3.1", "known_error": "In our tests on 28 metals, its plasma frequencies missed the measured ones by 13% in the median and were mostly too high, most of all in the magnets Fe and FeSn, at 1.7 and 2.6 times the measured."}, "notes": ["BoltzTraP2 interpolated the bands from 195 irreducible k-points. The sums over the Fermi surface are at 300 K, without spin–orbit coupling. The plasma frequency is Drude's, unscreened. All electrons are taken to have one mean free path λ, which isn't calculated. Correlations that make electrons heavier are left out."], "caution": "Some of these results are doubtful; see the notes after them.", "structure": {"cell": {"a": 7.178}, "sites": [["Y", "4a", 0, 0, 0], ["Cu", "16e", 0.6245, 0.6245, 0.6245], ["In", "4c", 0.25, 0.25, 0.25]], "relaxed_in": "r²SCAN", "starting_structure": "a calculated one from the Materials Project"}, "values": {"plasma_frequency_eV": 0.91, "rms_fermi_velocity_1e5_m_per_s": 3.62, "resistivity_times_mean_free_path_1e-16_ohm_m2": 257}, "ground_state": {"method": "r²SCAN", "program": "dft", "energy_above_hull_meV_per_atom": 0, "magnetic_order": "none"}, "notes_on_the_results": {"notes": ["In this method it has few carriers, whose number rests on a slight overlap of the bands, so these figures are only rough.", "The remaining notes are on the crystal's structure and ground state.", "The ground state's bands, in r²SCAN, touch or overlap only slightly, and that functional can close a real gap."]}, "run_times": {"this_property": ["r²SCAN single point with band energies, 5 runs (6 atoms, 8×8×8 k-mesh): from 15 s (bands at 35 k-points) to 47 s (bands at 320 k-points) on 4 vCPUs, summing to 2.7 min.", "BoltzTraP2, band interpolation and Boltzmann transport, 3 runs (6 atoms, 3 bands): from 5 s (35 irreducible k-points) to 6 s (195 irreducible k-points) on 4 vCPUs (AMD EPYC), summing to 16 s.", "Together these used 12 vCPU-minutes."]}}